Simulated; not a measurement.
{"formula": "TmTe", "space_group": "Fm-3m", "property": "a calculation that gave no result", "of": "the optical frequencies, with the atoms that move in each", "method": {"name": "lattice dynamics at Γ, starting from the crystal as relaxed in B3LYP", "program": "our DFT code", "in_general": "The harmonic frequencies at the zone centre of the primitive cell are calculated in the ground state's own method and magnetic order, for a metal or an insulator. They leave out the longitudinal shift, anharmonicity and the rest of the zone, so they can't show that a crystal is stable. Against 15 or more crystals' measurements, r²SCAN's and HSE06's highest frequency was typically 2 or 3% off, more if soft. Our DFT code gives the force constants, or VASP the forces on displaced atoms, from which our own scripts take them. The scripts impose the crystal's symmetry and the acoustic sum rule, and find the modes.", "caveats": ["Our PAW files hold the 4f electrons of Tm in the core, as those of a trivalent ion, so its 4f moments and levels are left out unless a method treats that shell by name. The crystal may really hold Tm²⁺, and values for the trivalent ion would then be far off through no fault of the functionals."]}, "notes": ["Its times may leave out other runs that it had begun."], "structure": {"cell": {"a": 6.13}, "sites": [["Tm", "4a", 0, 0, 0], ["Te", "4b", 0.5, 0.5, 0.5]], "relaxed_in": "B3LYP", "starting_structure": "a measured one from the Crystallography Open Database"}, "notes_on_the_results": {"notes": ["It was stopped before it finished."]}, "run_times": {"this_calculation": ["Our DFT code, B3LYP finite-difference Γ-point phonons with their ground state, unfinished (2 atoms, 15×15×15 k-mesh): 5.0 h on 16 vCPUs (AMD EPYC)."]}}